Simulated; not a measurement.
{"formula": "TlEu(CO3)2", "space_group": "C2/c", "property": "magnetic ground state among collinear orders", "method": {"name": "r²SCAN", "program": "dft", "known_error": "On compounds whose moments are Eu's in our tests, it told rightly whether a magnet has a net moment or is an antiferromagnet in 40 of 65, gave a net moment to 25 of the 51 antiferromagnets, and gave moments to all 6 that have no magnetic order. Its competing phases and elements may have used any of our builds. Put on one zero, their energies agreed within 0.13 meV per atom in nine of ten, but about one magnetic run in fifty ended in another state."}, "notes": ["The moments are spins alone, and a site's is that within a sphere whose radius is about 0.4 of its atom's shortest bond.", "A label such as O1 counts that element's sites, in the structure's order.", "The values with spin–orbit coupling rest on a further run, with no atom moved and the spins started along c. All the others leave it out.", "r²SCAN puts Eu's filled 4f levels too high, which narrows the gap of a compound of divalent Eu or closes it, and its volume can be 5% too small. It also binds trivalent Eu too weakly, by about 0.6 eV for each Eu atom beyond its usual error, in our test against measurement.", "Beside the open 4f shell of trivalent Ce, Eu or Yb, the gap in r²SCAN usually opens at the 4f levels, and was 4 to 8 times too narrow in our tests on five oxides."], "caution": "Some of these results are doubtful; see the notes after them.", "values": {"magnetic_order": "ferromagnetic", "kind_of_order_is_decided_in_this_method": true, "net_moment_μB_per_formula_unit": 6.0, "magnetisation_T": 0.5, "site_moments_μB": {"Eu": 6.03, "O1": -0.03}, "with_spin_orbit": {"sizes_of_spin_moments_μB": {"Eu": 6.0}, "net_spin_moment_μB_per_formula_unit": 5.98}, "without_it_on_the_same_k_points": {"sizes_of_spin_moments_μB": {"Eu": 6.03}, "net_spin_moment_μB_per_formula_unit": 6.0}, "list_of_orders": [{"order": "parallel spins", "energy_meV_per_magnetic_atom": 0}, {"order": "spins opposed in half of the Eu–Eu pairs at 4.03 Å and half at 5.39 Å", "energy_meV_per_magnetic_atom": 1.1}, {"order": "spins opposed in all of the Eu–Eu pairs at 4.03 Å and all at 5.39 Å", "energy_meV_per_magnetic_atom": 1.9}, {"order": "spins opposed in none of the Eu–Eu pairs at 4.03 Å and half at 5.39 Å", "energy_meV_per_magnetic_atom": 2.2}]}, "structure": {"cell": {"a": 8.921, "b": 9.531, "c": 7.111, "beta": 111.7}, "sites": [["Tl", "4e", 0, 0.1153, 0.25], ["Eu", "4e", 0, 0.5996, 0.25], ["C", "8f", 0.2315, 0.3825, 0.2562], ["O", "8f", 0.0888, 0.3858, 0.1113], ["O", "8f", 0.1712, 0.2166, 0.7295], ["O", "8f", 0.2361, 0.0157, 0.6167]], "relaxed_in": "r²SCAN", "starting_structure": "a guess, made by putting other elements into another crystal's structure, and relaxing or resizing it with learned potentials"}, "ground_state": {"method": "r²SCAN", "program": "dft", "energy_above_hull_meV_per_atom": 0}, "notes_on_the_results": {"notes": ["By their coarse meshes of k-points, the list's energies can be several meV off.", "Its Eu has a moment of about 6 μB, which marks it as trivalent, or nearly so. The real trivalent ion has no moment in its ground state, since its orbital moment, which is left out here, cancels its spin. r²SCAN also puts its one empty majority-spin 4f level at or just above the Fermi level, which closes any real gap or makes it far too narrow.", "This is the lowest state found from 11 collinear starts. The list's distances and energies, per Eu, are from rougher runs with fewer k-points, on the structure relaxed from parallel spins. With the full k-points, and relaxed only where that promised a gain, the best other state lies 1.1 meV per Eu higher. The list leaves out further states, from +2.5 up."]}}